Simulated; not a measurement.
{"formula": "C32H22F10N2O6", "space_group": "P-1", "property": "orbital make-up of the electronic states", "method": {"name": "r²SCAN+rVV10, with Löwdin's projections of the states", "program": "our DFT code", "known_error": "In our tests on 61 crystals, our DFT code and VASP agreed within 0.05 eV on a centre and 1 point on a share nine times in ten, but another choice of orbitals often changes a share by 10 to 60% of itself, and typically moves a centre by 0.1 eV, or by 0.3 for an early metal's d and 0.7 for a metal's p."}, "notes": ["Our DFT code projects the states on free atoms' orbitals, made orthogonal by Löwdin's method, and our own script averages over energy, so counts and shares are approximate.", "A shell's centre is the mean energy of the middle 80% of its filled states, over all its element's atoms, and its marks are the means around their 10% and 90% points. Its count includes its share of the bonds, so a formally empty shell has one too.", "Energies are from the valence-band top, and states are counted down to −12 eV. A shell may have gaps between its marks, so its centre is a mean and needn't be a level. Weight in a distant band can pull a mark far out, and the centre too.", "The shares of the highest filled and the lowest empty state are means over any states that are degenerate with them. Those within 0.3 eV can differ, since a flatter band nearby can outweigh that state.", "The rest of the states lies in shells that aren't named, such as most elements' outer s, or in no orbital, as between the atoms.", "The remaining notes are on the crystal's structure and ground state.", "In a crystal of molecules, the gap in r²SCAN+rVV10 was typically 35 to 45% narrower than by G₀W₀ in our tests."], "caution": "Some of these results are doubtful; see the notes after them.", "values": {"filled_shells": {"C 2p": {"electrons_per_atom": 2.5, "centre_eV": -5.06, "lower_mark_eV": -9.5, "upper_mark_eV": -0.9}, "H 1s": {"electrons_per_atom": 0.6, "centre_eV": -5.13, "lower_mark_eV": -9.4, "upper_mark_eV": -2.7}, "O 2p": {"electrons_per_atom": 4.6, "centre_eV": -4.08, "lower_mark_eV": -8.1, "upper_mark_eV": -1.2}, "N 2p": {"electrons_per_atom": 3.6, "centre_eV": -6.08, "lower_mark_eV": -10.2, "upper_mark_eV": -1.3}, "F 2p": {"electrons_per_atom": 5.2, "centre_eV": -6.51, "lower_mark_eV": -9.6, "upper_mark_eV": -3.7}}, "shares_within_0.3_eV_of_the_valence_band_top_percent": {"C 2p": 79, "N 2p": 9, "O 2p": 7, "H 1s": 2, "F 2p": 2, "the rest": 1}, "shares_within_0.3_eV_of_the_conduction_band_bottom_percent": {"C 2p": 59, "O 2p": 23, "N 2p": 13, "F 2p": 1, "H 1s": 1, "the rest": 4}, "shares_of_the_highest_filled_state_percent": {"C 2p": 81, "N 2p": 11, "O 2p": 3, "F 2p": 2, "H 1s": 2, "the rest": 1}, "shares_of_the_lowest_empty_state_percent": {"C 2p": 60, "O 2p": 23, "N 2p": 11, "F 2p": 1, "the rest": 4}}, "structure": {"cell": {"a": 6.754, "b": 8.223, "c": 13.273, "alpha": 91.39, "beta": 106.18, "gamma": 90.93}, "sites": [["C", "2i", 0.0173, 0.0225, 0.058], ["C", "2i", 0.1556, 0.247, 0.1858], ["C", "2i", 0.1639, 0.1621, 0.2767], ["C", "2i", 0.2057, 0.4133, 0.1925], ["C", "2i", 0.2201, 0.2439, 0.374], ["C", "2i", 0.2364, 0.1508, 0.4716], ["C", "2i", 0.2378, 0.4296, 0.8673], ["C", "2i", 0.2594, 0.4963, 0.2893], ["C", "2i", 0.2653, 0.4104, 0.3795], ["C", "2i", 0.2574, 0.5908, 0.71], ["C", "2i", 0.2859, 0.5798, 0.8182], ["C", "2i", 0.3129, 0.6747, 0.296], ["C", "2i", 0.2942, 0.7344, 0.6652], ["C", "2i", 0.3547, 0.7216, 0.8796], ["C", "2i", 0.3646, 0.8714, 0.7282], ["C", "2i", 0.3961, 0.8647, 0.8357], ["H", "2i", 0.1226, 0.2407, 0.0254], ["H", "2i", 0.1276, 0.0334, 0.272], ["H", "2i", 0.1474, 0.0365, 0.4544], ["H", "2i", 0.184, 0.2215, 0.5295], ["H", "2i", 0.1988, 0.4778, 0.1215], ["H", "2i", 0.1786, 0.207, 0.8428], ["H", "2i", 0.2481, 0.7323, 0.2212], ["H", "2i", 0.2567, 0.7367, 0.356], ["H", "2i", 0.3041, 0.4747, 0.4552], ["H", "2i", 0.3969, 0.1208, 0.5085], ["H", "2i", 0.48, 0.6947, 0.317], ["O", "2i", 0.0287, 0.0744, 0.8822], ["O", "2i", 0.207, 0.4294, 0.9535], ["O", "2i", 0.2301, 0.2968, 0.808], ["N", "2i", 0.1005, 0.1719, 0.085], ["F", "2i", 0.1888, 0.4654, 0.6436], ["F", "2i", 0.2607, 0.7415, 0.5616], ["F", "2i", 0.3851, 0.7245, 0.9829], ["F", "2i", 0.4016, 0.0092, 0.6864], ["F", "2i", 0.4688, 0.9965, 0.8954]], "relaxed_in": "r²SCAN+rVV10", "starting_structure": "a measured one from the Crystallography Open Database"}, "ground_state": {"method": "r²SCAN+rVV10", "program": "our DFT code", "energy_above_hull_meV_per_atom": 299, "magnetic_order": "none"}, "notes_on_the_results": {"notes": ["What a shell has below the lowest energy that is counted, as in the 2s bands of N, O and F, is left out, so its count can be short. That limit may run through a band here, so the marks and centres of N 2p may depend on it.", "The remaining notes are on the crystal's structure and ground state.", "Its volume ends 6% smaller than in the measured structure from which it began. The calculation leaves out thermal and zero-point expansion."]}, "run_times": {"this_property": ["Our DFT code, r²SCAN+rVV10 single point with density of states (72 atoms, 36 k-points, 315-point k-mesh for the density of states): 5.6 min on 16 vCPUs (Intel Xeon)."]}}